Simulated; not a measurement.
{"formula": "C13H13AgN2O2S", "space_group": "P-1", "property": "effective masses", "method": {"name": "r²SCAN+rVV10 without spin–orbit coupling or phonons, as the bare bands' conductivity masses, averaged over each edge's carriers at 300 K", "program": "The DFT code and BoltzTraP2 26.3.1"}, "notes": ["A carrier's mass is the harmonic mean over directions.", "The distance to the next band is the least at one k-point, among the states within 0.1 eV of the edge.", "Values are capped at 50 mₑ. A heavier mass is only rough, and the interpolation's noise can make it far too light.", "Coordinates of k are in the reciprocal axes of the conventional cell.", "The remaining notes are on the crystal's structure and ground state.", "r²SCAN+rVV10 puts Cu's and Ag's filled d levels too high, so such a compound's gap is typically 0.6 to 1.1 eV too narrow, and can close."], "caution": "Some of these results are doubtful; see the notes after them.", "structure": {"cell": {"a": 5.971, "b": 8.079, "c": 13.579, "alpha": 92.78, "beta": 94.7, "gamma": 102.02}, "sites": [["Ag", "1a", 0, 0, 0], ["Ag", "1d", 0.5, 0, 0], ["C", "2i", -0.004, 0.0983, 0.3647], ["C", "2i", 0.0122, 0.8152, 0.5454], ["C", "2i", 0.1728, 0.3722, 0.6049], ["C", "2i", 0.1876, 0.2769, 0.5092], ["C", "2i", 0.1937, 0.4656, 0.2361], ["C", "2i", 0.2092, 0.1015, 0.3292], ["C", "2i", 0.2757, 0.4638, 0.9039], ["C", "2i", 0.2953, 0.6244, 0.9478], ["C", "2i", 0.3988, 0.2763, 0.4723], ["C", "2i", 0.3668, 0.2729, 0.1248], ["C", "2i", 0.3741, 0.433, 0.172], ["C", "2i", 0.4108, 0.189, 0.3828], ["C", "2i", 0.4434, 0.4354, 0.8444], ["O", "2i", 0.0287, 0.8593, 0.1949], ["O", "2i", 0.4522, 0.9636, 0.2144], ["N", "2i", 0.1838, 0.1342, 0.1318], ["N", "2i", 0.4699, 0.7521, 0.9341], ["H", "2i", 0.0674, 0.4668, 0.5937], ["H", "2i", 0.0338, 0.3716, 0.2195], ["H", "2i", 0.1597, 0.9721, 0.6777], ["H", "2i", 0.1763, 0.8217, 0.5153], ["H", "2i", 0.1342, 0.3614, 0.9157], ["H", "2i", 0.1616, 0.5923, 0.2268], ["H", "2i", 0.0933, 0.2874, 0.6586], ["H", "2i", 0.1719, 0.6543, 0.9965], ["H", "2i", 0.25, 0.4592, 0.3144], ["H", "2i", 0.3423, 0.4383, 0.6378], ["H", "2i", 0.4352, 0.3088, 0.8114], ["H", "2i", 0.4258, 0.8101, 0.6464], ["H", "2i", 0.5555, 0.3462, 0.5141], ["S", "2i", 0.2242, 0.0009, 0.2125]], "relaxed_in": "r²SCAN+rVV10", "starting_structure": "a measured one from the Crystallography Open Database"}, "values": {"electron_mass_mₑ": 4.7, "electron_masses_by_direction_mₑ": {"at 8° from the normal to the bc plane": 2.0, "at 18° from [011]": 11, "at 13° from [01−1]": 20}, "electron_density_of_states_mass_mₑ": 4.4, "effective_density_of_conduction_states_at_300_K_per_cm3": 2.3e+20, "conduction_bottom_at": "zone-boundary point k = (−0.5, 0.5, 0.5)", "distance_to_the_next_conduction_band_eV": 0.29, "hole_mass_mₑ": 2.2, "hole_masses_by_direction_mₑ": {"along a": 0.73, "at 4° from the normal to the ab plane": "over 50", "normal to the ac plane": "over 50"}, "hole_density_of_states_mass_mₑ": 5.0, "effective_density_of_valence_states_at_300_K_per_cm3": 2.8e+20, "valence_top_at": "Γ", "distance_to_the_next_valence_band_eV": 0.61}, "ground_state": {"method": "r²SCAN+rVV10", "program": "dft", "energy_above_hull_meV_per_atom": 230, "magnetic_order": "none"}, "notes_on_the_results": {"notes": ["Holes, whose edge lies at Γ: 0.73 mₑ along a, 110 at 4° from the normal to the ab plane and 780 normal to the ac plane, with a harmonic mean of 2.19. Their density-of-states mass, with all bands and valleys, is 5.03 mₑ. At the edge's own wavevector, the next band lies 0.70 eV lower. Among the states within 0.1 eV of the edge, that vertical distance falls to about 0.61 eV.", "The remaining notes are on the crystal's structure and ground state.", "Its volume ends 8% smaller than in the measured structure from which it began. The calculation leaves out thermal and zero-point expansion."], "on_the_method": {"known_error": "We have no test on bands as narrow as its electrons', whose masses depend strongly on the functional, and whose real carriers often hop as small polarons, while in our tests the holes' masses of nine semiconductors were 13% off HSE06's."}}, "run_times": {"this_property": ["r²SCAN+rVV10 single point with band energies, 5 runs (64 atoms, 18 k-points): from 30 s (bands at 51 k-points) to 92 s (bands at 320 k-points) on 16 vCPUs (AMD EPYC), summing to 5.5 min.", "BoltzTraP2, band interpolation and Boltzmann transport (64 atoms, 4 bands, 575 irreducible k-points): 5 s on 4 vCPUs (Intel Xeon).", "Together these used 88 vCPU-minutes."]}}